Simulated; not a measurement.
{"formula": "VSe2", "space_group": "P-3m1", "property": "the optical frequencies, with the atoms that move in each", "method": {"name": "lattice dynamics at Γ, starting from the crystal as relaxed in optB86b-vdW", "program": "VASP 6.6.1", "run_in": "optB86b-vdW", "as_run": ["VASP calculated the vibrations at Γ from displacements in optB86b-vdW, for the relaxed crystal, in its magnetic order."], "in_general": "The harmonic frequencies at the zone centre of the primitive cell are calculated in the ground state's own method and magnetic order, for a metal or an insulator. They leave out the longitudinal shift, anharmonicity and the rest of the zone, so they can't show that a crystal is stable. Against 15 or more crystals' measurements, r²SCAN's and HSE06's highest frequency was typically 2 or 3% off, more if soft. Our DFT code gives the force constants, or VASP the forces on displaced atoms, from which our own scripts take them. The scripts impose the crystal's symmetry and the acoustic sum rule, and find the modes.", "caveats": ["The ground state's runs didn't search the filling of the open d or f shell, so a state of lower energy, perhaps with a gap, may have been missed."]}, "notes": ["VASP calculated the vibrations at Γ from displacements in optB86b-vdW, for the relaxed crystal, in its magnetic order."], "structure": {"cell": {"a": 3.332, "c": 6.16}, "sites": [["V", "1a", 0, 0, 0], ["Se", "2d", "1/3", "2/3", 0.2551]], "relaxed_in": "optB86b-vdW", "starting_structure": "a calculated one from the Materials Project"}, "values": {"lowest_optical_vibration_at_Γ_in_cm⁻¹": 144, "highest_vibration_at_Γ_without_the_longitudinal_shift_in_cm⁻¹": 338}, "notes_on_the_results": {"notes": ["Optical vibrations at Γ in cm⁻¹, each with the element that has the largest share of its kinetic energy: 144 (×2, 100% Se), 196 (×2, 76% V), 213 (100% Se), 338 (76% V).", "Each element's frequency in cm⁻¹, if one of its atoms moved in every primitive cell, all in step, with the other atoms held, as a root mean square over sites and directions: V 219 and Se 149. That leaves out the forces between an atom and its own copies, the nearest 3.3 Å away, so an atom that moved alone could be far faster. The root mean square of all the frequencies at Γ, with the three acoustic ones as zero, is 176 cm⁻¹."]}, "run_times": {"this_calculation": ["VASP, optB86b-vdW forces in one displaced cell for Γ phonons, 3 runs (3 atoms, 4,400 k-points, spin-polarised): 6.3 to 6.6 min each on 16 vCPUs (Intel Xeon), summing to 20 min."]}}